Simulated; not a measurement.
{"formula": "Rb2NaPaTe4", "space_group": "P2/m", "property": "band gap", "method": {"name": "HSE06, without phonons or spin–orbit coupling, but for the values that name the coupling", "program": "dft", "known_error": "In our three tests on gaps that end in an empty f level, HSE06 without spin–orbit coupling lay 0 to 1.1 eV above the measured optical gap."}, "notes": ["HSE06's band edges were sought on its k-mesh, at points where the ground state's bands lie at or near their edges, and where its own levels pointed to a narrower gap. So a place that symmetry doesn't fix is usually taken from those bands, and is only rough.", "The change that spin–orbit coupling makes to the gap is from HSE06 made self-consistent with it.", "Coordinates of k are in the reciprocal axes of the conventional cell.", "The remaining notes are on the crystal's structure and ground state.", "Few compounds of Pa have been made, so a missing competing phase is likelier than usual."], "values": {"band_gap_eV": 1.63, "gap_type": "indirect", "valence_top_at": "near k = (0.29, 0, −0.41)", "conduction_bottom_at": "zone-boundary point k = (0.5, 0.5, 0)", "least_direct_gap_eV": 1.75, "least_direct_gap_at": "zone-boundary point k = (0.5, 0.5, 0)", "band_gap_with_spin_orbit_eV": 1.41, "least_direct_gap_with_spin_orbit_eV": 1.57}, "structure": {"cell": {"a": 7.904, "b": 4.607, "c": 8.699, "beta": 107.23}, "sites": [["Rb", "1a", 0, 0, 0], ["Rb", "1e", 0.5, 0.5, 0], ["Na", "1f", 0, 0.5, 0.5], ["Pa", "1g", 0.5, 0, 0.5], ["Te", "2m", 0.2601, 0, 0.7005], ["Te", "2n", 0.2829, 0.5, 0.302]], "relaxed_in": "r²SCAN+rVV10", "starting_structure": "a calculated one from the Alexandria database"}, "ground_state": {"method": "r²SCAN+rVV10", "program": "dft", "energy_above_hull_meV_per_atom": 6, "band_gap_eV": 0.95, "band_gap_with_spin_orbit_eV": 0.68, "magnetic_order": "none"}, "run_times": {"this_property": ["HSE06 single point with band energies, 2 runs (8 atoms): 52 s (12 k-points, bands at 3 k-points) and 5.4 min (50 k-points, bands at 8 k-points) on 16 vCPUs.", "HSE06+SOC single point with band energies (8 atoms, 12 k-points, bands at 3 k-points): 2.4 min on 16 vCPUs (AMD EPYC).", "Together these used 2.3 vCPU-hours."]}}